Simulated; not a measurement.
{"formula": "YScAu4", "space_group": "P4/mmm", "property": "Bader charges", "method": {"name": "r²SCAN, with Bader's analysis of the density", "program": "our DFT code", "known_error": "In our tests on over 100 crystals, our DFT code's and VASP's mean charges of an element differed by 0.01 e in the median, and by about 0.3 e at most, in perchlorates, where our DFT code's match a calculation with all the electrons."}, "notes": ["Sites are numbered by element in the order of the structure's list, and are given only where an element's atoms differ by 0.05 e or more.", "A Bader charge is not an oxidation state: in a salt it's usually smaller, and in an alloy it also counts how the atoms share the space.", "Our own script averages the atoms' charges, and gives any maximum of the density on a bond between two like atoms of a non-metal or metalloid to those atoms.", "Electrons between the atoms, as in an electride, count as an atom's unless the density has a maximum there.", "The values leave out spin–orbit coupling."], "values": {"mean_charges_e": {"Y": 1.79, "Sc": 1.71, "Au": -0.88}, "charges_of_unlike_sites_e": {"Au1": -0.84, "Au2": -0.91}, "mean_basin_volumes_Å3": {"Y": 13.9, "Sc": 10.6, "Au": 23.3}}, "structure": {"cell": {"a": 3.634, "c": 8.902}, "sites": [["Y", "1a", 0, 0, 0], ["Sc", "1d", 0.5, 0.5, 0.5], ["Au", "2g", 0, 0, 0.342], ["Au", "2h", 0.5, 0.5, 0.1737]], "relaxed_in": "r²SCAN", "starting_structure": "a calculated one from the Open Quantum Materials Database"}, "ground_state": {"method": "r²SCAN", "program": "our DFT code", "energy_above_hull_meV_per_atom": 16, "magnetic_order": "none"}, "run_times": {"this_property": ["Our DFT code, r²SCAN single point with Bader charges (6 atoms, 726 k-points): 15 s on 4 vCPUs (AMD EPYC)."]}}